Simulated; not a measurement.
{"formula": "MgVO3", "space_group": "Cmcm", "property": "core-level shift in X-ray photoemission", "of": {"line": "V 2p", "reference": "vanadium, in space group 229"}, "method": {"name": "r²SCAN without a U or spin–orbit coupling, with a core electron lifted to the lowest empty level on one atom in a supercell of 80 atoms, and the valence electrons relaxed (ΔSCF). Our own script subtracts the reference crystal's result", "program": "VASP 6.6.1, with our DFT code and pydefect 0.10.1 for a charged supercell's images", "known_error": "Our only tests on magnets were ten lines of Fe, Co, Ni, NiO, Co₃Sn₂S₂, CuBi₂O₄ and VN (to which r²SCAN gives moments), of which divalent Cu's lay 1.9 eV below the measured one with the electron lifted as here, and the others from 0.7 below to 0.4 above, while in ionic oxides without moments most lines were about 1 eV too high."}, "notes": ["Counted from the valence band's top, as the known error's measurements of such crystals are too, a shift tells as much of that top as of the atom's charge. Counted from the Fermi level, as most spectra are, the line would lie higher by up to that top's real distance from the conduction band. The top is r²SCAN's, whose error differs between kinds of state, so a small shift between two crystals with unlike tops may be the functional's.", "A positive shift is a higher binding energy than the reference's. The initial-state part is from the level's depth in the ground state, and the screening part is positive where the hole is screened less well than in the reference. Satellites, vibrations and surfaces are left out.", "The reference was calculated at its measured structure.", "The remaining notes are on the crystal's structure and ground state.", "r²SCAN+U can choose the wrong magnetic order, or give one to a crystal that really has none.", "A U can give moments to a compound with one d electron that really has none, as it does the metal SrVO₃, and VO₂, whose ions really pair."], "caution": "The crystal's structure or ground state is in some doubt; see the notes after the results.", "structure": {"cell": {"a": 5.258, "b": 10.104, "c": 5.229}, "sites": [["Mg", "4c", 0, 0.0743, 0.25], ["V", "4c", 0, 0.4294, 0.25], ["O", "4c", 0, 0.2663, 0.25], ["O", "8e", 0.2623, 0, 0]], "relaxed_in": "r²SCAN+U (U = 1 eV on V)", "starting_structure": "a measured one from the Crystallography Open Database"}, "values": {"binding_energy_from_the_valence_band_top_eV": 514.28, "binding_energy_shift_eV": 2.18, "initial_state_part_eV": 1.2, "screening_part_eV": 0.98, "counted_from": "the valence band's top", "reference_counted_from": "the Fermi level"}, "ground_state": {"method": "r²SCAN+U", "program": "our DFT code", "energy_above_hull_meV_per_atom": 0, "magnetic_order": "antiferromagnetic", "kind_of_order_is_decided_in_this_method": false}, "notes_on_the_results": {"notes": ["The spins were started in the crystal's antiferromagnetic order, but without its U. The reference, vanadium, is calculated with no moments allowed, so any shift includes what the moments themselves do. The calculated moment on V, if it is real, would split the line into a multiplet. That is left out, since the level is averaged over both spins, so a spectrum's tallest peak may lie elsewhere. The hole changes its atom's valence moment from 0.7 to 1.6 μB. A real line then has satellites, and this is the energy of its best screened part.", "In r²SCAN, whose gaps are usually too narrow, the hole pulls an empty level down to the valence band, and electrons fall into it. That makes the energy less sure than usual. With the core electron taken out, the supercell's charge then spreads through that band, and a point charge's correction for its periodic images doesn't apply. So the energy is a neutral supercell's, in which the core electron stays, and which has no such correction. That stands for photoemission with the lowered level filled, since taking an electron from the valence band's top, far from the hole, costs nothing on this scale. If a real hole pulls such a level down too, its line has satellites, and this is the energy of its best screened part.", "The level's depth is from the crystal's own cell, and the screening part from two runs of the supercell with the same settings, with the hole and without. There the hole's atom is a species of its own, and the others may have softer PAW files. The neutral supercell was run beside a charged one, and is taken since its energy is lower than that one's with the correction. Its valence band's top is placed by a further run of the crystal's own cell, with the other atoms' PAW files.", "The remaining notes are on the crystal's structure and ground state.", "The crystal's relaxation began in space group Cmc2_1 with 10 atoms in the primitive cell, and ended within 0.03 Å of the higher symmetry of space group Cmcm.", "The magnetic order is undecided, since the lowest states are too close to rank with confidence.", "The gap depends on the order: in r²SCAN+U and on the same k-points, another state, with a net moment of 1.0 μB per formula unit, has a gap that is 0.14 eV narrower."]}, "run_times": {"this_property": ["Our DFT code, PBEsol+U DFPT permittivity and Born charges with their ground state (20 atoms, 64 k-points, 64-point k-mesh for the field's response in a reduced basis, spin-polarised): 2.9 min on 16 vCPUs (AMD EPYC).", "pydefect, image-charge correction: 2 s on 4 vCPUs (AMD EPYC).", "Its runs, timed or not, include those on its reference."]}}